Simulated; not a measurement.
{"formula": "Na2RuO4", "space_group": "P2_1/c", "property": "magnetic ground state among collinear orders", "method": {"name": "r²SCAN", "program": "dft", "known_error": "On insulators without a U in our tests, it told rightly whether a magnet has a net moment or is an antiferromagnet in 124 of 135, missed measured ordered moments by 0.4 μB on average, and gave an order to 9 of 22 that really have none. Its competing phases and elements may have used any of our builds. Put on one zero, their energies agreed within 0.13 meV per atom in nine of ten, but about one magnetic run in fifty ended in another state."}, "notes": ["The moments are spins alone, and a site's is that within a sphere whose radius is about 0.4 of its atom's shortest bond. That holds only a third to three quarters of a 4d or 5d ion's spin.", "A label such as Ru1 counts that element's sites, in the structure's order."], "caution": "Some of these results are doubtful; see the notes after them.", "structure": {"cell": {"a": 10.635, "b": 7.013, "c": 10.838, "beta": 119.37}, "sites": [["Na", "4e", 0.1489, 0.0823, 0.0795], ["Na", "4e", 0.1946, 0.5431, 0.0897], ["Na", "4e", 0.3125, 0.0153, 0.9132], ["Na", "4e", 0.3441, 0.5011, 0.899], ["Ru", "4e", 0.0003, 0.2432, 0.7514], ["Ru", "4e", 0.4983, 0.7265, 0.7514], ["O", "4e", 0.0176, 0.1448, 0.6115], ["O", "4e", 0.0211, 0.5082, 0.3423], ["O", "4e", 0.1605, 0.1877, 0.407], ["O", "4e", 0.1732, 0.7371, 0.2642], ["O", "4e", 0.3362, 0.2231, 0.7532], ["O", "4e", 0.3345, 0.6388, 0.6126], ["O", "4e", 0.4513, 0.525, 0.1503], ["O", "4e", 0.493, 0.6832, 0.4]], "relaxed_in": "r²SCAN", "starting_structure": "a measured one from the Crystallography Open Database"}, "values": {"magnetic_order": "antiferromagnetic", "kind_of_order_is_decided_in_this_method": true, "net_moment_μB_per_formula_unit": 0.0, "site_moments_μB": {"Ru1": [0.82, -0.82], "Ru2": [0.82, -0.82], "O1": [0.18, -0.18], "O3": [0.13, -0.13], "O4": [0.11, -0.11], "O5": [0.1, -0.1], "O6": [0.16, -0.16], "O8": [0.18, -0.18]}, "list_of_orders": [{"order": "the ground state's order (spins opposed in all of the Ru1–Ru1 pairs at 3.51 Å, none of the Ru1–Ru2 pairs at 5.29 Å, none at 5.43 Å and none of the Ru1–Ru1 pairs at 5.43 Å)", "energy_meV_per_magnetic_atom": -24}, {"order": "spins opposed in all of the Ru1–Ru1 pairs at 3.51 Å, half of the Ru1–Ru2 pairs at 5.29 Å, half at 5.43 Å and none of the Ru1–Ru1 pairs at 5.43 Å", "energy_meV_per_magnetic_atom": -23}, {"order": "spins opposed in all of the Ru1–Ru1 pairs at 3.51 Å, all of the Ru1–Ru2 pairs at 5.29 Å, none at 5.43 Å and all of the Ru1–Ru1 pairs at 5.43 Å", "energy_meV_per_magnetic_atom": -23}, {"order": "parallel spins", "energy_meV_per_magnetic_atom": 0}]}, "ground_state": {"method": "r²SCAN", "program": "dft", "energy_above_hull_meV_per_atom": 0}, "notes_on_the_results": {"notes": ["By their coarse meshes of k-points, the list's energies can be several meV off.", "Learned potentials relaxed some other structures of this formula and put them higher, and DFT didn't calculate them, so one may still be lower.", "Spins are opposed in all of the Ru1–Ru1 pairs at 3.51 Å and in all of the Ru2–Ru2 pairs at 3.51 Å. The spins form alternating (010) layers, 3.5 Å apart.", "This is the lowest state found from 54 collinear starts. The list's distances and energies, per Ru, are from rougher runs with fewer k-points, on the structure relaxed from parallel spins. With the two compared states relaxed and with the full k-points, this state lies 26 meV per Ru below parallel spins. The list leaves out further states, from −23 up.", "Without a U, the gap in r²SCAN of a compound with moments on an open d shell can be several times too narrow.", "The ground state leaves out spin–orbit coupling, which is strong on Ru, and can change or remove the moments, and with them the order and any gap."]}}